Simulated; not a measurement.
{"subject": "Diffusion of one Mg adatom on bare MgO(100)", "series": ["Adatoms on bare MgO(100), in which the adatom changes", "Mg adatoms on bare faces of compounds and semiconductors, in which the substrate changes"], "substrate": "The cell has Mg₄₈O₄₈ and one adatom, in 11.87 × 11.87 Å at 90°, and is 19.7 Å high. The slab was cut from the bulk crystal, with 3 planes, of which the lowest is held. Its back is bare. Its lattice constants are r²SCAN+rVV10's. The clean slab was relaxed in each semilocal method, also from one random shake, which found nothing lower by over 0.02 eV.", "method": {"r²SCAN+rVV10": "Plane-wave PAW in the DFT code, with a cutoff of 570 eV (the middle of a smooth one), 2 × 2 k-points shifted off Γ, Gaussian smearing of 0.01 eV extrapolated to zero, and a dipole correction. Spin is collinear, with a free moment. Each site and saddle is converged to 0.03 eV/Å on DFT's own forces, and each saddle's DFT curvature along its path is negative or nearly zero, unless a doubt says otherwise. Forces had an SCF tolerance of 1e-6 eV an atom, which is looser than the default. Each energy had the default, and the program's search for lower electronic states.", "rev-vdW-DF2": "Converged in the same way in the same cell, with a cutoff of 510 eV. Its points began at r²SCAN+rVV10's, and it had no search of its own for other sites or paths.", "PBEsol": "Converged in the same way in the same cell, with a cutoff of 510 eV. Its points began at r²SCAN+rVV10's, and it had no search of its own for other sites or paths.", "HSE06+D3(BJ)": "Single points on r²SCAN+rVV10's structures, at 510 eV, with the search for lower electronic states. D3 has its published weights, under which its coefficients can jump along a path, so the barriers are HSE06's without it. Only each route's highest saddle was repeated.", "search": "The learned potential PET-MAD-S v1.6.0, corrected to this case's 13 r²SCAN+rVV10 points, proposed the structures. From 6 unlike places it found 1 site and traced 1 path between sites. Exchange with the surface's atoms isn't covered. Every energy here is DFT's, but which sites a saddle joins, and the stability of each point in other directions, rest on that corrected potential. Routes that stop at a minimum beneath the surface weren't sought.", "left_out": "The energies have no zero-point or thermal part, and no spin–orbit coupling. The cell is neutral, and the surface has no defects but those named."}, "known_errors": ["Against 87 measured barriers on flat faces, mostly of metals, r²SCAN+rVV10's median error is 26% (0.08 eV), more often too high than too low, which misses our mark of 20%. Between cases that share an adatom or a substrate and differ by over 0.1 eV, it has the right order in 169 of 186 pairs, with a mean error of 47% of the mean difference. The measurements have errors too, and those of different laboratories sometimes differ severalfold. Only 9 of them aren't on metals (Ge(001), Si(001), TiO2(110), graphene), and there the median error is 31% (0.09 eV), or 26% in PBEsol.", "Against 26 measured adsorption energies of metal atoms, nearly all on metals, r²SCAN+rVV10's median error is 26% (0.53 eV; always guessing the measured median gives 15%), and it binds too strongly in 21. That misses our mark of 10%.", "A harder search from other starts, begun on another potential, was made for 19 random cases of this sort (4 slower ones, on the less symmetric faces above all, had not ended, and may do worse). It changed 1 of 18 barriers by over 0.03 eV (+0.12 eV), and 3 more had a value in only one of the searches. Rearranged structures are only met by chance, and it met one over 0.1 eV below the usual search's lowest in 4 of those cases. In one its lowest site was 0.1 eV (3%) lower.", "Thicker or wider slabs of this sort weren't tried with an adatom."], "meanings": "An adsorption energy is from the clean slab and the free atom, and is negative where the atom binds. A barrier for hopping is the highest saddle on the lowest route that was found from the adatom's lowest site to a copy of it, less that site's energy. A structure counts as rearranged, and not as a site, if an atom of the slab has left its place, or if the adatom lies over 2 Å below where it would touch the slab from above (by covalent radii).", "energies_eV": {"barrier for hopping, in the easiest direction": {"r²SCAN+rVV10": 0.305, "rev-vdW-DF2": 0.166, "PBEsol": 0.265, "HSE06": 0.207}, "adsorption energy": {"r²SCAN+rVV10": -0.551, "rev-vdW-DF2": -0.367, "PBEsol": -0.469, "HSE06+D3(BJ)": -0.62}}, "agreement_between_methods": ["The barrier for hopping spans 0.139 eV among these 4 methods, or 59% of their mean size.", "The adsorption energy spans 0.253 eV among these 4 methods, or 50% of their mean size.", "They agree on the sign of each energy that more than one of them gives."], "rates_per_second": {"about": "At 25, 100, 250 and 400 °C, for crossing one copy of that saddle from the site that its barrier counts from, by transition-state theory with no tunnelling or recrossing. Every method takes r²SCAN+rVV10's prefactors, which treat the adatom alone, on a held slab, as a quantum harmonic oscillator. The prefactors haven't been checked against measurements, and an error of 0.1 eV in a barrier changes a rate 49-fold at 25 °C and 5.6-fold at 400 °C.", "hopping, in the easiest direction": {"prefactor": "2.7e13, 2.6e13, 2.6e13, 2.5e13 (from vibrations of 3.1, 3.1 and 6.6 THz at the site, and 1.2 and 2.2 THz across the saddle)", "note": "The barrier is under 3 kT from 400 °C in rev-vdW-DF2. The motion is then no longer by separate hops, and the rate is only a scale.", "r²SCAN+rVV10": "1.9e8, 2.0e9, 3.0e10, 1.3e11", "rev-vdW-DF2": "4.2e10, 1.5e11, 6.5e11, 1.5e12", "PBEsol": "8.9e8, 6.9e9, 7.2e10, 2.6e11", "HSE06": "8.5e9, 4.2e10, 2.6e11, 7.2e11", "fastest_over_slowest": "2.2e2, 75, 22, 11"}}, "routes_in_r²SCAN+rVV10": {"barrier for hopping, in the easiest direction": "Routes of this height span the whole plane. On the corrected potential one of them has 1 move, of 3.0 Å, and advances by (0.0, 3.0) Å."}, "sites_and_saddles_in_r²SCAN+rVV10": {"lowest site": {"nearest_neighbours_A": "1 O at 2.08, 4 Mg at 3.16", "height_over_the_clean_slab's_outermost_atom_A": 2.28, "most_displaced_atom_of_the_slab": "O, by 0.20 Å", "adatom's_Bader_charge_e": 0.21, "adatom's_Hirshfeld_moment_muB": 0.0, "highest_filled_and_lowest_empty_level_at_the_sampled_k_points_from_the_vacuum_eV": {"r²SCAN+rVV10": [-4.0, -1.87], "HSE06+D3(BJ)": [-4.16, -1.73]}, "atoms_around_the_adatom_A": "Mg 0.00 0.00 0.00; O 0.00 0.00 -2.08; Mg -1.52 -1.52 -2.31; Mg 1.52 -1.52 -2.31; Mg 1.52 1.52 -2.31; Mg -1.52 1.52 -2.31; O 0.00 -2.97 -2.30; O -2.97 0.00 -2.30; O 2.97 0.00 -2.30; O 0.00 2.97 -2.30"}, "saddle of the hop": {"energy_over_the_lowest_site_eV": 0.305, "nearest_neighbours_A": "1 O at 3.36, 1 O at 3.37, 1 Mg at 3.41, 1 Mg at 3.43", "height_over_the_clean_slab's_outermost_atom_A": 3.03, "most_displaced_atom_of_the_slab": "Mg, by 0.01 Å", "adatom's_Bader_charge_e": 0.06, "adatom's_Hirshfeld_moment_muB": 0.0, "highest_filled_and_lowest_empty_level_at_the_sampled_k_points_from_the_vacuum_eV": {"r²SCAN+rVV10": [-4.58, -1.66], "HSE06+D3(BJ)": [-4.8, -1.44]}, "adatom's_rough_share_of_the_motion_along_the_path": 1.0, "atoms_around_the_adatom_A": "Mg 0.00 0.00 0.00; O -1.47 -0.02 -3.02; O 1.49 -0.02 -3.02; Mg 0.01 1.48 -3.07; Mg 0.01 -1.52 -3.07; O -1.48 2.95 -3.03; O 1.49 2.95 -3.03; Mg -2.96 1.47 -3.06; O -1.48 -2.99 -3.03; O 1.49 -2.99 -3.03; Mg 2.98 1.47 -3.06; Mg -2.96 -1.51 -3.06"}}, "clean_surface": {"band_edges_on_a_Γ_centred_2x2_mesh_from_the_vacuum_eV": {"r²SCAN+rVV10": [-5.46, -1.36], "HSE06+D3(BJ)": [-6.11, -1.22]}, "the_same_at_the_k_points_of_the_adatom's_runs,_which_can_miss_the_edges": {"r²SCAN+rVV10": [-5.54, -1.15], "HSE06+D3(BJ)": [-6.19, -1.01]}}, "free_atom": {"moment_muB": {"r²SCAN+rVV10": 0.0, "rev-vdW-DF2": 0.0, "PBEsol": 0.0, "HSE06+D3(BJ)": 0.0}}, "run_times": ["r²SCAN+rVV10 relaxation of a clean slab (96 atoms): 101 s on 16 vCPUs (AMD EPYC).", "search for sites and paths on the learned potential PET-MAD-S v1.6.0 (97 atoms): 252 s on 8 vCPUs (AMD EPYC).", "r²SCAN+rVV10 single points that steer the search in the DFT code, 4 runs (97 atoms): 99 to 275 s each on 16 vCPUs (AMD EPYC, Intel Xeon).", "search for sites and paths on the learned potential PET-MAD-S v1.6.0, corrected to the DFT points so far, 2 runs (97 atoms): 187 to 246 s each on 8 vCPUs (AMD EPYC).", "r²SCAN+rVV10 points that settle a minimum, and its search for lower states, in the DFT code (97 atoms): 808 s on 16 vCPUs (Intel Xeon).", "r²SCAN+rVV10 points that settle a saddle, and its search for lower states, in the DFT code (97 atoms): 753 s on 16 vCPUs (Intel Xeon).", "r²SCAN+rVV10 single point of a clean slab, with the search for lower states, in the DFT code (96 atoms): 78 s on 16 vCPUs (AMD EPYC).", "r²SCAN+rVV10 states of a free atom in the DFT code (1 atoms): 65 s on 8 vCPUs (AMD EPYC).", "r²SCAN+rVV10 single point of a clean slab, for its band edges, in the DFT code (96 atoms): 11 s on one H200.", "r²SCAN+rVV10 single points for the adatom's vibrations in the DFT code, 2 runs (97 atoms): 123 to 157 s each on 16 vCPUs (AMD EPYC, Intel Xeon).", "rev-vdW-DF2 relaxation of a clean slab, 2 runs (96 atoms): 23 to 86 s each on 16 vCPUs (AMD EPYC).", "rev-vdW-DF2 single point of a clean slab, with the search for lower states, in the DFT code (96 atoms): 56 s on 16 vCPUs (AMD EPYC).", "rev-vdW-DF2 states of a free atom in the DFT code (1 atoms): 17 s on 8 vCPUs (AMD EPYC).", "rev-vdW-DF2 points that settle a minimum, and its search for lower states, in the DFT code (97 atoms): 257 s on 16 vCPUs (AMD EPYC 9755).", "rev-vdW-DF2 points that settle a saddle, and its search for lower states, in the DFT code (97 atoms): 155 s on 16 vCPUs (AMD EPYC).", "PBEsol relaxation of a clean slab, 2 runs (96 atoms): 11 to 59 s each on 16 vCPUs (AMD EPYC).", "PBEsol single point of a clean slab, with the search for lower states, in the DFT code (96 atoms): 64 s on 16 vCPUs (AMD EPYC).", "PBEsol states of a free atom in the DFT code (1 atoms): 8 s on 8 vCPUs (AMD EPYC).", "PBEsol points that settle a minimum, and its search for lower states, in the DFT code (97 atoms): 133 s on 16 vCPUs (Intel Xeon).", "PBEsol points that settle a saddle, and its search for lower states, in the DFT code (97 atoms): 210 s on 16 vCPUs (AMD EPYC 9755).", "HSE06+D3(BJ) single point of a clean slab, with the search for lower states, in the DFT code (96 atoms): 37 s on one H200.", "HSE06+D3(BJ) states of a free atom in the DFT code (1 atoms): 50 s on 8 vCPUs (AMD EPYC 9755).", "HSE06+D3(BJ) single point of a clean slab, for its band edges, in the DFT code (96 atoms): 11 s on one H200.", "HSE06+D3(BJ) single points, with the search for lower states, in the DFT code (97 atoms): 2,212 s on 32 vCPUs (AMD EPYC 9755)."]}